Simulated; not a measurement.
{"formula": "Co4N", "space_group": "Pm-3m", "property": "a calculation that gave no result", "of": {"calculation": "a search for hops in a learned potential", "settings": {"ion": "N", "by": "vacancy"}}, "method": {"name": "a search for hops in a learned potential, for the crystal as relaxed in r²SCAN", "program": "UPET 0.3.1, and the DFT code"}, "notes": ["The remaining notes are on the crystal's structure and ground state.", "r²SCAN can give a metal moments that are too large, or that the real one lacks, and can choose the wrong order.", "r²SCAN puts the magnetic metals Cr, Fe and Co too low in energy beside many of their compounds, so this crystal's energy above the hull may be too high."], "structure": {"cell": {"a": 3.704}, "sites": [["Co", "1a", 0, 0, 0], ["Co", "3c", 0, 0.5, 0.5], ["N", "1b", 0.5, 0.5, 0.5]], "relaxed_in": "r²SCAN", "starting_structure": "a calculated one from the Materials Cloud three-dimensional crystals database, as copied in the data set Massive Atomic Diversity"}, "ground_state": {"method": "r²SCAN", "program": "dft", "energy_above_hull_meV_per_atom": 94, "magnetic_order": "ferromagnetic"}, "notes_on_the_results": {"notes": ["No barrier is given for N by vacancies, since the search in the learned potential failed to reach the saddle of a hop that may decide the barrier. So DFT had no sound path to calculate. The search ran in the learned potential PET-OMat, in a supercell of 80 atoms that repeats every 10.5 Å, with the crystal's lattice held. The vacancy and its saddles were then relaxed again in a cell of 320 atoms (14.8 Å), whose energies are given. Energies are counted from the vacancy's lowest form. The lowest hop is one of 5.24 Å along ⟨110⟩, with its saddle at 1.33 eV. Of 2 candidate hops, 1 was followed to a saddle. As the potential relaxes them, without DFT, the hops that it followed to a saddle cross the crystal in all three directions at 1.33 eV, which is at best an upper limit. That figure doesn't count as a value. Halfway along, and roughly relaxed by the potential in the smaller cell, one hop whose saddle wasn't reached lies at 0.57 eV. The search broke down there, so that is no result. Its band had its highest image at 1.33 eV when given up, which is no result either. Every barrier, place, length and energy here, but the perfect crystal's, comes from structures that the learned potential relaxed and DFT didn't. Fixed settings of the search for hops, unless a run says otherwise: BFGS relaxes the defect's forms to 0.015 eV/Å or for 150 steps, whichever comes first. Each hop is first relaxed halfway along, in up to 5 of the roomiest ways past the atoms in between. Only hops that may bear on a barrier, and a few more, get a band, by one of those ways. Another way gets one only if its middle lies below that band's top, so a lower way can be missed. A band starts with 5 to 9 images between its ends, and has springs of 1 eV/Å² and the improved tangent. FIRE moves it to 0.3 eV/Å or for 25 steps, and then, with its top image climbing and looser limits for the others, to 0.04 eV/Å or for 80 steps. A band that passes a resting place is split there. A top image that hasn't settled is then moved on its own, by BFGS. A hop is given up if its ends relax to other places, if over 0.12 eV/Å is left on its top image, or if an atom jumps over 2.2 Å between images. In a larger cell BFGS relaxes each form and saddle to 0.01 eV/Å or for 110 steps, with a saddle kept from moving along its band. Any band still running 120 minutes into the search is stopped, and so is any relaxation at 180 minutes. Within one search, any second potential only recalculates the energies, with no atom moved, and its figures aren't given here."]}, "run_times": {"this_calculation": ["The learned potential PET-OMat, relaxations and nudged elastic bands for a vacancy's hops, then single points of the smaller cell in MACE-MPA-0 (79 atoms, at least 1 path, minima and saddles relaxed again with 319 atoms): 14 min on 16 vCPUs (AMD EPYC)."]}}